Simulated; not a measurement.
{"formula": "ScZr2Ir4Zn", "space_group": "R-3m", "property": "Bader charges", "method": {"name": "r²SCAN, with Bader's analysis of the density", "program": "our DFT code", "known_error": "In our tests on over 100 crystals, our DFT code's and VASP's mean charges of an element differed by 0.01 e in the median, and by about 0.3 e at most, in perchlorates, where our DFT code's match a calculation with all the electrons."}, "notes": ["Sites are numbered by element in the order of the structure's list, and are given only where an element's atoms differ by 0.05 e or more.", "A Bader charge is not an oxidation state: in a salt it's usually smaller, and in an alloy it also counts how the atoms share the space.", "Our own script averages the atoms' charges, and gives any maximum of the density on a bond between two like atoms of a non-metal or metalloid to those atoms.", "Electrons between the atoms, as in an electride, count as an atom's unless the density has a maximum there.", "The values leave out spin–orbit coupling."], "caution": "The crystal's structure or ground state is in some doubt; see the notes after the results.", "structure": {"cell": {"a": 4.536, "c": 22.272}, "sites": [["Sc", "3a", 0, 0, 0], ["Zr", "6c", 0, 0, 0.2456], ["Ir", "6c", 0, 0, 0.123], ["Ir", "6c", 0, 0, 0.3739], ["Zn", "3b", 0, 0, 0.5]], "relaxed_in": "r²SCAN", "starting_structure": "a calculated one from the Alexandria database"}, "values": {"mean_charges_e": {"Sc": 1.64, "Zr": 1.8, "Ir": -1.42, "Zn": 0.43}, "charges_of_unlike_sites_e": {"Ir1": -1.39, "Ir2": -1.45}, "mean_basin_volumes_Å3": {"Sc": 9.2, "Zr": 11.9, "Ir": 21.9, "Zn": 11.7}}, "ground_state": {"method": "r²SCAN", "program": "our DFT code", "energy_above_hull_meV_per_atom": 49, "magnetic_order": "ferromagnetic"}, "notes_on_the_results": {"notes": ["The remaining notes are on the crystal's structure and ground state.", "DFT often gives a metal weak moments that the real one lacks, so this one's may not be real.", "Spin–orbit coupling takes the ground state's density of states at the Fermi level from 0.44 to 0.54 per eV per atom."]}, "run_times": {"this_property": ["Our DFT code, r²SCAN single point with Bader charges (8 atoms, 864 k-points, spin-polarised): 27 s on 16 vCPUs (AMD EPYC)."]}}